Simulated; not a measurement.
{"formula": "La3AuO", "space_group": "Cmcm", "property": "magnetic ground state among collinear orders", "method": {"name": "r²SCAN+rVV10", "program": "dft", "known_error": "On metals with no moment on V to Ni or in an f shell in our tests, it told rightly whether a magnet has a net moment or is an antiferromagnet in 4 of 7, gave moments to 7 of 18 that have no magnetic order, and made weak magnets' moments several times too large. Its competing phases and elements may have used any of our builds. Put on one zero, their energies agreed within 0.13 meV per atom in nine of ten, but about one magnetic run in fifty ended in another state."}, "notes": ["The moments are spins alone, and a site's is that within a sphere whose radius is about 0.4 of its atom's shortest bond.", "A label such as La1 counts that element's sites, in the structure's order.", "The values leave out spin–orbit coupling."], "caution": "Some of these results are doubtful; see the notes after them.", "values": {"magnetic_order": "antiferromagnetic", "kind_of_order_is_decided_in_this_method": true, "net_moment_μB_per_formula_unit": 0.0, "site_moments_μB": {"La1": [0.02, -0.02], "La2": [0.09, -0.09, 0.06, -0.06], "Au": [0.01, -0.01], "O": [0.01, -0.01, 0.0]}, "list_of_orders": [{"order": "spins opposed in none of the La2–La2 pairs at 3.44 Å, half at 3.87 Å, all at 5.19 Å and all at 5.49 Å", "energy_meV_per_magnetic_atom": -6.4}, {"order": "spins opposed in half of the Au–La1 pairs at 3.15 Å", "energy_meV_per_magnetic_atom": -4.3}, {"order": "spins opposed in none of the La2–La2 pairs at 3.44 Å, half at 3.87 Å and all at 5.19 Å", "energy_meV_per_magnetic_atom": -0.9}, {"order": "parallel spins", "energy_meV_per_magnetic_atom": 0}]}, "structure": {"cell": {"a": 3.882, "b": 12.771, "c": 10.038}, "sites": [["La", "4c", 0, 0.0594, 0.25], ["La", "8f", 0, 0.3719, 0.0544], ["Au", "4c", 0, 0.7556, 0.25], ["O", "4a", 0, 0, 0]], "relaxed_in": "r²SCAN+rVV10", "starting_structure": "a calculated one from the Alexandria database"}, "ground_state": {"method": "r²SCAN+rVV10", "program": "dft", "energy_above_hull_meV_per_atom": 33}, "notes_on_the_results": {"notes": ["By their coarse meshes of k-points, the list's energies can be several meV off.", "Another structure of this formula, one from Alexandria in space group Pnma, lies 17 meV per atom below the crystal.", "Spins are opposed in half of the La2–La2 pairs at 3.45 Å and in half at 3.83 Å. The pairs that O bridges at over 140° are La–O–La at 5.19 Å (180°), half opposed. Each spin is spread over several atoms or lies between them. The spin density's absolute value adds up to 1.27 μB per formula unit, and the moments within atomic spheres, without their signs, to 0.18. The state that counts as parallel spins has a net moment of 0.24 μB per formula unit, though part of that state's own spin density is opposed, so that its absolute value adds up to 0.46. DFT often gives a metal weak moments that the real one lacks, so this one's may not be real.", "This is the lowest state found from 15 collinear starts. The list's distances and energies, per magnetic atom, are from rougher runs with fewer k-points, on the structure relaxed from parallel spins. The order that ends lowest has half of La2–La2 at 3.44 Å, half at 3.87 Å, half at 5.19 Å and none at 5.49 Å opposed. With the two compared states relaxed and with the full k-points, this state lies 16.9 meV per magnetic atom below parallel spins. Most of the moment lies outside the spheres of the atoms that count as magnetic, so these energies aren't couplings between those atoms' spins. The list leaves out the starts that lost their opposed spins, or that were compared only on other k-points. With the full k-points, the start that is lowest in the list ends 6.8 meV per magnetic atom above this order, before either is relaxed. The atoms that count as magnetic here are 2/3 of the La.", "In its magnetic order, a distortion strains the crystal by up to 0.5% and shifts atoms by up to 0.03 Å, which is averaged out in the structure that is given."]}}